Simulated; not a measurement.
{"material": "amorphous Al₄₀Sn₄₀In₂₀ oxide", "nominal_atomic_percent": {"Al": 14.81, "In": 7.41, "O": 62.96, "Sn": 14.81}, "how_its_cells_were_made": "The learned potential PET-MAD-S 1.6 cooled 6 melts of about 99 atoms (starting temperature 3400 to 3900 K) at 75 to 87 K/ps, with its pressure corrected to DFT's, to 45% of their starting temperature, and then to 300 K in a few ps. VASP, in r²SCAN+rVV10 without spin, then relaxed each glass's atoms and volume at 0 K. Springs kept the hot anions from pairing. So fast a quench leaves more disorder than a real glass has, and the composition may really crystallise or unmix.", "cell": "Number 3 of 6. One cell's values scatter about the glass's.", "atoms_in_the_cell": {"Al": 15, "In": 7, "O": 61, "Sn": 14}, "structure": {"method": "A learned potential's quench, last relaxed in r²SCAN+rVV10 by our DFT code.", "cubic_cell_side_angstrom": 10.698, "positions_angstrom": {"Al": [[8.22, 5.04, 3.79], [4.17, 10.69, 1.86], [8.1, 0.33, 8.32], [4.89, 8.45, 10.67], [4.97, 8.07, 3.14], [8.09, 8.75, 9.75], [1.4, 1.41, 0.72], [10.15, 2.8, 7.92], [0.08, 2.71, 3.29], [6.44, 9.41, 5.12], [1.63, 7.78, 3.27], [2.42, 2.22, 6.0], [0.17, 8.95, 0.45], [7.44, 4.09, 6.91], [0.47, 10.32, 4.76]], "In": [[0.77, 5.58, 6.19], [9.18, 1.0, 0.66], [0.87, 10.62, 8.07], [6.38, 6.2, 9.35], [10.47, 5.84, 1.98], [8.47, 8.75, 2.69], [2.79, 5.19, 10.67]], "O": [[6.56, 9.11, 3.36], [2.68, 9.45, 7.32], [5.16, 1.46, 2.31], [1.86, 0.78, 9.71], [1.78, 3.26, 3.62], [5.24, 7.53, 1.42], [7.59, 2.49, 0.77], [9.6, 1.02, 7.61], [3.97, 2.31, 4.89], [7.31, 7.93, 5.79], [7.36, 5.52, 0.51], [2.23, 4.02, 6.04], [5.19, 10.57, 5.75], [4.17, 4.28, 2.51], [2.65, 0.98, 1.96], [8.79, 6.54, 2.99], [9.1, 8.64, 0.62], [5.69, 3.69, 6.79], [5.42, 6.22, 7.43], [9.57, 2.57, 9.61], [1.34, 6.38, 9.57], [7.04, 1.37, 7.4], [1.71, 9.07, 4.38], [4.25, 5.37, 5.08], [6.97, 4.11, 2.88], [8.28, 0.54, 2.51], [3.74, 7.48, 9.77], [7.58, 5.19, 5.48], [3.28, 4.28, 8.73], [2.5, 6.55, 7.0], [1.16, 2.16, 7.51], [8.49, 7.05, 9.21], [2.02, 0.62, 5.29], [10.33, 1.33, 4.46], [7.62, 4.54, 8.62], [0.06, 2.28, 1.61], [0.05, 9.82, 6.4], [3.29, 7.17, 3.15], [7.0, 2.05, 4.73], [2.34, 2.99, 0.15], [1.06, 6.25, 4.19], [4.43, 10.04, 0.34], [10.64, 4.54, 7.89], [4.87, 8.22, 5.13], [9.7, 4.08, 3.54], [6.02, 6.51, 3.48], [9.99, 5.12, 0.06], [0.72, 7.9, 1.78], [10.21, 7.04, 6.99], [6.37, 8.27, 9.76], [3.69, 1.8, 7.33], [7.99, 10.64, 10.01], [0.3, 10.63, 0.82], [8.95, 3.19, 6.54], [7.97, 10.27, 5.55], [4.03, 9.68, 3.25], [0.7, 8.87, 9.39], [4.87, 5.15, 10.69], [8.45, 9.32, 8.02], [9.87, 9.04, 4.21], [1.76, 5.32, 1.78]], "Sn": [[8.67, 1.38, 5.69], [9.15, 8.62, 6.24], [2.77, 5.27, 3.6], [5.78, 5.49, 1.75], [7.03, 2.07, 2.67], [2.68, 2.41, 8.96], [5.96, 6.47, 5.48], [8.37, 3.97, 10.43], [3.52, 2.46, 2.97], [3.38, 9.7, 5.33], [5.45, 1.8, 6.22], [3.85, 4.96, 6.98], [10.17, 6.16, 8.97], [2.32, 7.85, 8.51]]}}, "density": {"method": "The volume that VASP's r²SCAN+rVV10 gave after the learned potential's quench.", "known_error": "It was 4% from the measured density (root mean square) in 45 oxide glasses and dense films.", "g_per_cm3": 5.22}, "thermal_conductivity": {"method": "Calculated by the harmonic theory of Allen and Feldman, in r²SCAN+rVV10 without spin, by our plane-wave PAW DFT code. That relaxed the cell's atoms again at its volume, to 0.003 eV/Å, and found its force constants by perturbation theory, at 500 eV and Γ. They were interpolated to 4×4×4 wavevectors, with the long-ranged forces of the Born charges. A mode's diffusivity sums its couplings to the others by the heat flux, and we gave that sum's delta function a Gaussian's standard deviation of 1.3 meV, which is four spacings of the lower half of the modes. The modes have Bose–Einstein statistics, and the structure is frozen at every temperature. Anharmonicity, the long free paths of sound waves, any electrons' heat and a film's interfaces are left out.", "known_error": "It usually reads low, and it failed its check on films. For about 55 bulk oxide glasses at room temperature, it gave a median 0.8 of the measured value, and 0.65 to 1.1 for eight in ten. About a quarter of those were measured as diffusivities, which we multiplied by our own heat capacities. For 19 oxide and nitride films the median was 0.8 too, but that range was 0.5 to 1.6, and it predicted the changes between one laboratory's films no better than assuming none. In–Zn and In–Ga–Zn oxides read 0.45 to 0.75, and no oxide of Hf or Zr could be checked. Other temperatures are nearly unchecked, and the cold values can be much lower still, as Si₃N₄'s was at 100 K.", "at_300_k_w_per_m_k": 0.819, "along_x_y_and_z_at_300_k_w_per_m_k": [0.874, 0.81, 0.771], "by_temperature_w_per_m_k": {"100 K": 0.398, "150 K": 0.558, "200 K": 0.674, "250 K": 0.758, "300 K": 0.819, "400 K": 0.895, "500 K": 0.938, "600 K": 0.964}}, "dielectric_response": {"method": "Perturbation theory in r²SCAN+rVV10 by our DFT code, on a shifted 2×2×2 mesh, with the ions' part from the harmonic modes at Γ. One soft mode can dominate that part in a cell.", "known_error": "These weren't themselves checked against measurements. In 356 oxide cells both constants were a median 2% above those of a method in VASP, whose static constant erred by about 25% against measured oxides. That one was 1.6 to 1.8 times too high for five of nine films with much La or Zr, and only 0.4 to 0.6 of the four highest measured constants, those of Nb₂O₅, SrTa₂O₆, LaLuO₃ and a bismuth borate.", "electronic_dielectric_constant": 3.57, "static_dielectric_constant": 10.4, "mean_born_charges_e": {"Al": 2.84, "In": 3.28, "O": -1.97, "Sn": 3.9}}, "run_times": ["r²SCAN+rVV10 relaxation, perturbation theory with a field and Allen–Feldman sums in our DFT code (97 atoms): 442 s on 16 vCPUs (AMD EPYC)."]}